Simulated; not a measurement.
{"formula": "InSnMoO6", "space_group": "P4_2nm", "property": "Mössbauer parameters", "of": {"nucleus": "119Sn"}, "method": {"name": "r²SCAN", "program": "dft", "known_error": "In our tests its isomer shifts missed 27 measured ones by 0.12 mm/s on average, and its splittings were typically a quarter off, and too large for tin(II)."}, "notes": ["The parameters are for atoms at rest. Velocities are for the γ ray of 23.87 keV. They are calculated without the U, on the structure and in the magnetic order that r²SCAN+U gave. The splitting has the sign of eQVzz, for the excited level's tabulated quadrupole moment Q of −132 mb (Stone, IAEA, INDC(NDS)-0833, 2021).", "The hyperfine field rests on the calculated magnetic order, leaves out its orbital and dipolar parts, and isn't given as a value. At Sb in Pd₂MnSb it was 15% too large (Phys. Rev. C 13, OSTI 7362589).", "The isomer shift is against CaSnO₃ or SnO₂, from the density at the nucleus by a straight line that is fitted to the measured shifts of 27 sites. How well it ranks similar crystals hasn't been tested.", "Spin–orbit coupling is left out, which can move the gradients at and beside In and Sn. In our tests it moved some heavy elements' by next to nothing, and Bi's in Bi₂Se₃ by over half.", "The gradients are those of the magnetic state, whose order, uneven filling of the orbitals or slight distortion can give a site a gradient or an asymmetry that the structure's symmetry forbids.", "The remaining notes are on the crystal's structure and ground state.", "The gap in r²SCAN+U may be too narrow, but a U on Mo or W can also open a gap in a crystal that is really a metal.", "r²SCAN+U can choose the wrong magnetic order, or give one to a crystal that really has none.", "A U can give moments to a compound with one d electron that really has none, as it does the metal SrVO₃, and VO₂, whose ions really pair."], "caution": "The crystal's structure or ground state is in some doubt; see the notes after the results.", "structure": {"cell": {"a": 4.729, "c": 9.691}, "sites": [["In", "2a", 0, 0, 0], ["Sn", "2a", 0, 0, 0.3337], ["Mo", "2a", 0, 0, 0.666], ["O", "4c", 0.1852, 0.1852, 0.5061], ["O", "4c", 0.1961, 0.1961, 0.8237], ["O", "4c", 0.2116, 0.2116, 0.1742]], "relaxed_in": "r²SCAN+U (U = 2.7 eV on Mo)", "starting_structure": "a calculated one from the Alexandria database"}, "values": {"sites": {"Sn": {"isomer_shift_mm_per_s": 0.2, "quadrupole_splitting_mm_per_s": -0.73, "Vzz_1e21_V_per_m2": 8.13, "asymmetry": 0.72, "Vzz_axis": "at right angles to c", "contact_hyperfine_field_T": null}}}, "ground_state": {"method": "r²SCAN+U", "program": "dft", "energy_above_hull_meV_per_atom": 18, "magnetic_order": "antiferromagnetic"}, "notes_on_the_results": {"notes": ["At Sn the calculation gives a contact hyperfine field of size 20.3 T.", "By Löwdin's projections, Sn's valence shell holds 0.83 s and 1.41 p electrons, of which the p orbital along the axis of Vzz holds 0.45 electrons, and the two across it 0.48 each on average. These counts move charge from anions to cations, so they compare only between sites with like neighbours, and to about 0.03 electron. In our tests an imbalance of under 0.2 electron followed the gradient poorly. In a few test crystals an s electron was worth about +3.6 mm/s of shift, and a p electron −0.4.", "The remaining notes are on the crystal's structure and ground state.", "The electrons with a U may settle in several states, and this is the lowest that a search found in this cell."]}, "run_times": {"this_property": ["r²SCAN single point (18 atoms, 75 k-points, spin-polarised): 81 s on 4 vCPUs (AMD EPYC).", "r²SCAN single point, 2 runs (18 atoms, 192 k-points, spin-polarised): 38 to 39 s each on 16 vCPUs (AMD EPYC).", "r²SCAN single point with electric field gradients (18 atoms, 192 k-points, spin-polarised): 32 s on 16 vCPUs (AMD EPYC).", "Together these used 34 vCPU-minutes."]}}